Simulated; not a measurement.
{"formula": "Rb2MnVS4", "space_group": "Fddd", "property": "electric field gradients and quadrupole couplings", "method": {"name": "r²SCAN+rVV10", "program": "dft", "known_error": "In our tests on 74 crystals, none a known magnet or with a U, 83 quadrupole couplings lay typically 10% from the measured ones, but small ones can be far off, and in four salts with nearly degenerate d orbitals Fe's Mössbauer splittings were mostly 1.6 to 3 times too large."}, "notes": ["The gradients are for atoms at rest. Vzz is the tensor's principal value of largest size. A coupling is the size of eQVzz/h, for the isotope's tabulated quadrupole moment Q (Stone, IAEA, INDC(NDS)-0833, 2021).", "The gradients are those of the magnetic state, whose order, uneven filling of the orbitals or slight distortion can give a site a gradient or an asymmetry that the structure's symmetry forbids. Where it makes a site's atoms differ, the largest is given. An NQR line leaves out the hyperfine field of that order, which would split it.", "The remaining notes are on the crystal's structure and ground state.", "Without a U, the gap in r²SCAN+rVV10 of a compound with moments on an open d shell can be several times too narrow.", "r²SCAN+rVV10 can choose the wrong magnetic order, or give one to a crystal that really has none."], "caution": "Some of these results are doubtful; see the notes after them.", "values": {"sites": {"Rb": {"Vzz_1e21_V_per_m2": -3.4, "asymmetry": 0.9, "isotope": "87Rb", "quadrupole_coupling_size_MHz": 11.0, "highest_NQR_line_MHz": 6.19}, "Mn": {"Vzz_1e21_V_per_m2": -4.15, "asymmetry": 0.24, "isotope": "55Mn", "quadrupole_coupling_size_MHz": 33.1, "highest_NQR_line_MHz": 9.81}, "V": {"Vzz_1e21_V_per_m2": -7.78, "asymmetry": 0.3, "Vzz_axis": "along a", "isotope": "51V", "quadrupole_coupling_size_MHz": 9.78, "highest_NQR_line_MHz": 2.08}, "S": {"Vzz_1e21_V_per_m2": 0.87, "asymmetry": 0.14, "isotope": "33S", "quadrupole_coupling_size_MHz": 1.46, "highest_NQR_line_MHz": 0.732}}}, "structure": {"origin_choice": 2, "cell": {"a": 5.539, "b": 13.302, "c": 23.61}, "sites": [["Rb", "16g", 0.125, 0.125, 0.3011], ["Mn", "8a", 0.125, 0.125, 0.125], ["V", "8b", 0.125, 0.125, 0.625], ["S", "32h", 0.1052, 0.2773, 0.822]], "relaxed_in": "r²SCAN+rVV10", "starting_structure": "a calculated one from the Alexandria database"}, "ground_state": {"method": "r²SCAN+rVV10", "program": "dft", "energy_above_hull_meV_per_atom": 45, "magnetic_order": "antiferromagnetic"}, "notes_on_the_results": {"notes": ["By Löwdin's projections, V's d orbitals hold 3.78 electrons, and dxy + dx²−y² − (dxz + dyz)/2 − dz² is −0.52, with z along the axis of Vzz. These counts move charge from anions to cations, so they compare only between sites with like neighbours, and to about 0.03 electron. A positive imbalance makes Vzz more positive, but uneven p orbitals, which aren't counted, often outweigh it.", "Where the asymmetry is near 1, Vzz's sign and axis say little."]}, "run_times": {"this_property": ["r²SCAN+rVV10 single point with electric field gradients (32 atoms, 60 k-points, spin-polarised): 47 s on 16 vCPUs (AMD EPYC).", "r²SCAN+rVV10 single point (32 atoms, 60 k-points, spin-polarised): 54 s on 16 vCPUs (AMD EPYC).", "Together these used 27 vCPU-minutes."]}}